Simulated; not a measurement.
{"material": "amorphous Al₀.₈Zn₀.₂O₁.₄ on monolayer WS₂", "family": "amorphous insulators on monolayer channels", "design": {"channel": "WS2", "host": "Al", "guest": "Zn", "share": 0.2, "nitrogen": 0}, "what": "one periodic stack of amorphous Al₀.₈Zn₀.₂O₁.₄ and monolayer WS₂, with two interfaces", "formula": "Al48W12Zn12H8O88S24", "method": "A stack is periodic, with one perfect trigonal prismatic sheet of 12 formula units between the two faces of a film of the insulator. The film was melted and quenched alone by the learned potential PET-MAD, with every mass set to 25 u, and four hydrogens on each face, which extra anions balance (two H₂O in an oxide). Restraints kept it within 21 Å, the anions apart, and each hydrogen on an anion near its face. That potential, with D3's dispersion, laid the sheet on the film and set the stack's height. Then r²SCAN+rVV10 relaxed its atoms for up to about eight steps at Γ, and r²SCAN at one other k-point lined up the sheet and the film's middle by the potentials at their atoms. The insulator's edges are medians over 6 cells of the glass alone, which PET-MAD quenched and r²SCAN relaxed. They are from PBE0 with 1/ε∞ of exact exchange, in one snapshot of PET-MAD's zero-point and 300 K vibrations. The sheet is cut from the 2H crystal, as r²SCAN+rVV10 relaxes that. Its edges are the free sheet's in HSE06, each moved as spin–orbit coupling moves r²SCAN's. The code is our DFT code, but for the crystal, the spin–orbit shifts and the glass's ε∞, which are VASP's.", "check_against_measurements": {"summary": "This method failed its check, against 20 barriers for holes by photoemission on MoS₂ and WS₂ of one or more layers. A change of insulator was 1.31 eV off (root mean square), where 0.5 was allowed and predicting no change gives 1.28. The values were 1.0 eV off, and the worst, one each of TiO₂ and ZnO, 2.5 eV. Three changes of channel on silica were 0.95 eV off, against 0.57. Six conduction edges by internal photoemission were from 0.4 eV too low to 1.4 eV too high. These figures are from before hydrogen was tethered to the anions in the melt. The channel's gap, which the barrier for electrons subtracts, is unchecked, as are the density, the permittivity and the bonds.", "properties": {}}, "caveats": ["The barriers rest on the dipoles of the film's faces, which the potential and the assumed amount of hydrogen set, and the standard errors leave that out. The potential feels no long-range field, and nothing keeps a film unpolarised. So a stack's barriers are for the film's middle, between faces whose own can differ by 2 eV. An insulator that is grown on a sheet may meet it quite differently, and its screening of the sheet's gap isn't included.", "A stack has a gap if r²SCAN gives it over 0.3 eV at its one k-point. The others are averaged in, and the mean is unsound if they are the majority.", "By our own rule, a cell is partly crystallised if its cations' strongest Bragg peak is over half a perfect crystal's. Glassy ones have 0.15 to 0.4 of it, and some lie between.", "The hybrid's gaps of these glasses can miss those of real films by about 2 eV either way. Silica's is 9.9 eV against a measured 8.9 (Afanas'ev and Stesmans, 2000).", "The quick quench leaves defects in some films, such as molecules of water, or silicon with under four anions."], "against_photoemission": "This very pair wasn't compared. In the check's Al₂O₃ on monolayer WS₂, the barrier for holes is 0.32 eV above one group's measured value. This design may miss by another amount.", "this_stack": {"electron_barrier_ev": 1.18, "hole_barrier_ev": 3.184, "r2scan_gap_at_one_k_point_ev": 2.464}, "mean_of_all_stacks": {"electron_barrier_ev": 1.305, "hole_barrier_ev": 3.057, "percent_with_a_gap": 100.0}, "partly_crystallised": false, "strongest_bragg_peak_of_the_cations": 0.235, "closest_pair_across_without_hydrogen": {"atoms": "S–O", "angstrom": 3.02}, "hydrogens_on_no_anion": 0, "quench_ps": 14.7, "structure_from_learned_potential": {"lattice_angstrom": [[10.97, 0.0, 0.0], [-5.485, 9.5, 0.0], [0.0, 0.0, 26.63]], "sites_fractional": [["W", 0.1721, 0.6828, 0.056], ["S", 0.8399, 0.3506, 0.9974], ["S", 0.8395, 0.3508, 0.1143], ["W", 0.3383, 0.0161, 0.0556], ["S", 0.0066, 0.6841, 0.997], ["S", 0.0055, 0.6834, 0.1145], ["W", 0.1727, 0.183, 0.0559], ["S", 0.8391, 0.8506, 0.9974], ["S", 0.8394, 0.85, 0.1149], ["W", 0.3383, 0.5161, 0.0563], ["S", 0.0058, 0.1833, 0.9975], ["S", 0.0073, 0.1846, 0.1149], ["W", 0.5069, 0.8516, 0.0569], ["S", 0.1726, 0.5163, 0.9972], ["S", 0.1724, 0.5168, 0.1146], ["W", 0.5065, 0.3513, 0.0546], ["S", 0.1722, 0.0166, 0.997], ["S", 0.1732, 0.0173, 0.1147], ["W", 0.6731, 0.6838, 0.056], ["S", 0.338, 0.3503, 0.9968], ["S", 0.3406, 0.3497, 0.1138], ["W", 0.8392, 0.017, 0.0564], ["S", 0.5054, 0.6846, 0.9987], ["S", 0.5054, 0.683, 0.1146], ["W", 0.6733, 0.1832, 0.0556], ["S", 0.3404, 0.8493, 0.9979], ["S", 0.3384, 0.8507, 0.1148], ["W", 0.8394, 0.5175, 0.0555], ["S", 0.5057, 0.1823, 0.9965], ["S", 0.5061, 0.185, 0.1125], ["W", 0.0061, 0.8502, 0.056], ["S", 0.6735, 0.5188, 0.9965], ["S", 0.6719, 0.5163, 0.1141], ["W", 0.0064, 0.3504, 0.0561], ["S", 0.6728, 0.0165, 0.9977], ["S", 0.6734, 0.0186, 0.1153], ["O", 0.4858, 0.7599, 0.8031], ["O", 0.4394, 0.825, 0.6058], ["Al", 0.8296, 0.4808, 0.8214], ["Al", 0.0682, 0.9436, 0.2966], ["O", 0.3431, 0.0172, 0.5813], ["O", 0.6608, 0.9468, 0.262], ["Al", 0.1205, 0.5459, 0.5921], ["Al", 0.4048, 0.5924, 0.8358], ["Al", 0.3812, 0.3103, 0.7869], ["Al", 0.1165, 0.2597, 0.7564], ["Al", 0.8307, 0.2131, 0.7692], ["O", 0.7528, 0.2368, 0.4835], ["O", 0.4675, 0.2073, 0.4768], ["Al", 0.2853, 0.0232, 0.648], ["O", 0.5362, 0.6074, 0.2279], ["O", 0.3602, 0.626, 0.6791], ["O", 0.263, 0.9095, 0.8896], ["O", 0.1003, 0.7978, 0.2959], ["O", 0.6968, 0.9538, 0.6813], ["Zn", 0.5475, 0.1827, 0.5885], ["O", 0.4454, 0.99, 0.7992], ["Al", 0.0094, 0.2863, 0.3772], ["O", 0.4009, 0.1901, 0.8297], ["Al", 0.8187, 0.9589, 0.7251], ["O", 0.9689, 0.2317, 0.5283], ["O", 0.2449, 0.4051, 0.2098], ["O", 0.9168, 0.8708, 0.415], ["Al", 0.3786, 0.5482, 0.4601], ["Zn", 0.285, 0.2717, 0.3446], ["Al", 0.5741, 0.8592, 0.4959], ["O", 0.3738, 0.3052, 0.2768], ["O", 0.6671, 0.925, 0.8838], ["Al", 0.8118, 0.4996, 0.5861], ["O", 0.19, 0.3847, 0.3662], ["O", 0.1569, 0.8961, 0.7979], ["O", 0.1743, 0.6383, 0.3304], ["O", 0.6953, 0.7465, 0.726], ["Al", 0.0861, 0.1219, 0.6563], ["O", 0.7092, 0.4305, 0.4311], ["O", 0.9384, 0.4399, 0.5752], ["O", 0.7584, 0.3053, 0.8001], ["O", 0.8173, 0.2514, 0.7059], ["Al", 0.0598, 0.4224, 0.8446], ["O", 0.1579, 0.0412, 0.2446], ["O", 0.036, 0.0506, 0.5217], ["O", 0.0894, 0.5611, 0.6576], ["O", 0.4605, 0.2809, 0.3728], ["Al", 0.0054, 0.6161, 0.3168], ["O", 0.937, 0.0889, 0.6175], ["O", 0.1831, 0.1682, 0.7902], ["Al", 0.648, 0.3163, 0.4832], ["Al", 0.3177, 0.0065, 0.8358], ["O", 0.7366, 0.4356, 0.648], ["Zn", 0.8194, 0.9974, 0.3014], ["Al", 0.8394, 0.2762, 0.5424], ["O", 0.1278, 0.0737, 0.3476], ["O", 0.9829, 0.5942, 0.4728], ["Zn", 0.2474, 0.3397, 0.575], ["O", 0.3022, 0.2265, 0.541], ["Al", 0.3485, 0.4589, 0.6817], ["O", 0.3871, 0.5682, 0.3023], ["O", 0.6365, 0.182, 0.33], ["O", 0.9398, 0.6854, 0.5725], ["O", 0.6593, 0.6156, 0.3695], ["Zn", 0.7762, 0.0864, 0.453], ["Al", 0.8138, 0.7361, 0.7678], ["O", 0.1833, 0.7032, 0.5566], ["O", 0.9391, 0.9095, 0.7552], ["O", 0.1885, 0.0572, 0.6972], ["O", 0.011, 0.3125, 0.7882], ["Al", 0.58, 0.4541, 0.3974], ["O", 0.2265, 0.2996, 0.6471], ["Zn", 0.4496, 0.657, 0.5775], ["O", 0.4344, 0.8315, 0.3322], ["Al", 0.3542, 0.2819, 0.4755], ["Al", 0.0863, 0.2137, 0.4837], ["Al", 0.8948, 0.517, 0.4185], ["O", 0.184, 0.8285, 0.6569], ["O", 0.358, 0.8198, 0.2439], ["Al", 0.471, 0.1276, 0.3584], ["Al", 0.6688, 0.8753, 0.8227], ["Al", 0.3472, 0.8632, 0.563], ["O", 0.2543, 0.5095, 0.5822], ["O", 0.2923, 0.3882, 0.7425], ["O", 0.4724, 0.4796, 0.8188], ["O", 0.4808, 0.1388, 0.2257], ["O", 0.6776, 0.3848, 0.5454], ["Al", 0.2803, 0.8257, 0.303], ["Al", 0.6289, 0.5806, 0.8548], ["O", 0.7167, 0.171, 0.5884], ["O", 0.1118, 0.9881, 0.6106], ["O", 0.8632, 0.7294, 0.6614], ["Al", 0.335, 0.1348, 0.2577], ["Al", 0.0802, 0.7066, 0.7922], ["O", 0.9407, 0.3029, 0.8867], ["O", 0.1719, 0.9029, 0.5051], ["Al", 0.834, 0.7461, 0.3678], ["O", 0.4247, 0.8657, 0.7026], ["O", 0.4463, 0.9094, 0.5077], ["Al", 0.2825, 0.5709, 0.3503], ["Al", 0.8986, 0.0529, 0.5539], ["O", 0.4824, 0.676, 0.5055], ["O", 0.5265, 0.6388, 0.8901], ["Zn", 0.7878, 0.1285, 0.6471], ["Al", 0.053, 0.0364, 0.4077], ["Al", 0.0174, 0.7972, 0.6284], ["Zn", 0.5581, 0.1987, 0.7908], ["O", 0.8863, 0.4543, 0.2919], ["Al", 0.3821, 0.4593, 0.2525], ["O", 0.2358, 0.5093, 0.8504], ["O", 0.7257, 0.5025, 0.8631], ["Al", 0.1839, 0.0384, 0.5462], ["O", 0.4565, 0.1854, 0.6516], ["O", 0.732, 0.748, 0.8238], ["Al", 0.817, 0.3026, 0.3266], ["Al", 0.1215, 0.0071, 0.7587], ["O", 0.357, 0.0289, 0.3074], ["O", 0.8976, 0.1915, 0.3264], ["O", 0.1972, 0.1545, 0.4455], ["Al", 0.2463, 0.7107, 0.6866], ["O", 0.9936, 0.1334, 0.7123], ["Zn", 0.511, 0.7554, 0.27], ["O", 0.9213, 0.6395, 0.3701], ["Al", 0.4022, 0.8363, 0.7671], ["O", 0.8842, 0.8626, 0.3117], ["O", 0.9171, 0.3806, 0.3877], ["Al", 0.5255, 0.8152, 0.661], ["O", 0.7637, 0.0233, 0.7804], ["O", 0.8921, 0.63, 0.7744], ["O", 0.6047, 0.729, 0.6237], ["O", 0.5186, 0.3169, 0.7449], ["O", 0.2142, 0.7076, 0.7554], ["O", 0.2361, 0.3867, 0.4845], ["O", 0.7412, 0.9636, 0.5211], ["O", 0.5261, 0.4886, 0.67], ["Zn", 0.3618, 0.0023, 0.4696], ["O", 0.4159, 0.987, 0.4032], ["O", 0.9739, 0.1594, 0.4265], ["Zn", 0.9016, 0.4302, 0.6774], ["O", 0.6144, 0.9099, 0.4315], ["O", 0.3626, 0.6535, 0.4108], ["O", 0.0137, 0.5561, 0.833], ["Al", 0.4603, 0.849, 0.396], ["O", 0.4658, 0.4503, 0.4462], ["Zn", 0.56, 0.0439, 0.268], ["Al", 0.0587, 0.72, 0.5176], ["Al", 0.6819, 0.6683, 0.6659], ["Al", 0.5617, 0.3485, 0.6807], ["H", 0.5163, 0.1774, 0.1929], ["H", 0.5688, 0.622, 0.1938], ["H", 0.3193, 0.815, 0.2111], ["H", 0.1756, 0.3068, 0.2105], ["H", 0.5716, 0.7332, 0.9049], ["H", 0.7372, 0.0147, 0.897], ["H", 0.9208, 0.3321, 0.9182], ["H", 0.3253, 0.9116, 0.9153]]}, "structure_after_r2scan": {"lattice_angstrom": [[10.97, 0.0, 0.0], [-5.485, 9.5, 0.0], [0.0, 0.0, 26.63]], "sites_fractional": [["W", 0.2359, 0.7653, 0.0577], ["S", 0.904, 0.4336, 0.9988], ["S", 0.9033, 0.4329, 0.1165], ["W", 0.4027, 0.0996, 0.0574], ["S", 0.0698, 0.7663, 0.9988], ["S", 0.0698, 0.766, 0.1169], ["W", 0.2366, 0.2658, 0.0577], ["S", 0.9036, 0.9328, 0.9987], ["S", 0.9036, 0.9333, 0.1168], ["W", 0.4029, 0.5991, 0.058], ["S", 0.0703, 0.2661, 0.9987], ["S", 0.0692, 0.2651, 0.1163], ["W", 0.5703, 0.9335, 0.058], ["S", 0.2366, 0.5992, 0.9987], ["S", 0.2364, 0.5991, 0.117], ["W", 0.5699, 0.4336, 0.057], ["S", 0.2361, 0.0992, 0.9985], ["S", 0.237, 0.0998, 0.1168], ["W", 0.737, 0.7667, 0.0578], ["S", 0.4023, 0.4326, 0.9985], ["S", 0.4038, 0.4322, 0.1163], ["W", 0.9031, 0.0993, 0.0575], ["S", 0.5698, 0.7667, 0.9996], ["S", 0.57, 0.7667, 0.1169], ["W", 0.7371, 0.2662, 0.0574], ["S", 0.4034, 0.9324, 0.9991], ["S", 0.4027, 0.9329, 0.1165], ["W", 0.9034, 0.6, 0.0577], ["S", 0.5699, 0.2661, 0.9983], ["S", 0.5705, 0.2674, 0.1156], ["W", 0.0702, 0.933, 0.0579], ["S", 0.7371, 0.6008, 0.9984], ["S", 0.7361, 0.5994, 0.1165], ["W", 0.0703, 0.4328, 0.0579], ["S", 0.7365, 0.0991, 0.9986], ["S", 0.737, 0.1002, 0.1168], ["O", 0.4673, 0.7394, 0.8036], ["O", 0.4248, 0.8055, 0.605], ["Al", 0.813, 0.4619, 0.8219], ["Al", 0.0546, 0.924, 0.2952], ["O", 0.3289, 0.9981, 0.5808], ["O", 0.6492, 0.9301, 0.2604], ["Al", 0.1052, 0.5263, 0.5916], ["Al", 0.3868, 0.5723, 0.8367], ["Al", 0.3647, 0.2911, 0.7877], ["Al", 0.101, 0.2417, 0.7565], ["Al", 0.814, 0.1938, 0.7691], ["O", 0.7377, 0.2178, 0.4833], ["O", 0.4528, 0.1883, 0.4757], ["Al", 0.27, 0.0029, 0.6478], ["O", 0.5248, 0.5924, 0.2273], ["O", 0.3441, 0.6058, 0.6785], ["O", 0.2511, 0.8804, 0.8876], ["O", 0.0878, 0.7788, 0.2952], ["O", 0.6815, 0.9327, 0.6805], ["Zn", 0.5324, 0.1626, 0.5884], ["O", 0.4301, 0.9717, 0.798], ["Al", 0.9953, 0.2659, 0.3765], ["O", 0.3836, 0.1695, 0.8305], ["Al", 0.8027, 0.9397, 0.725], ["O", 0.953, 0.2108, 0.5275], ["O", 0.2305, 0.398, 0.2115], ["O", 0.904, 0.8505, 0.4135], ["Al", 0.3644, 0.5289, 0.4593], ["Zn", 0.2708, 0.2524, 0.3425], ["Al", 0.5593, 0.8393, 0.4951], ["O", 0.3599, 0.2871, 0.2744], ["O", 0.6479, 0.9097, 0.8834], ["Al", 0.7961, 0.48, 0.5859], ["O", 0.1762, 0.3646, 0.3654], ["O", 0.1407, 0.8768, 0.7979], ["O", 0.1638, 0.6216, 0.3305], ["O", 0.6788, 0.7257, 0.726], ["Al", 0.0713, 0.1028, 0.6564], ["O", 0.695, 0.4116, 0.4305], ["O", 0.9227, 0.4199, 0.5751], ["O", 0.742, 0.2869, 0.7998], ["O", 0.8025, 0.232, 0.7057], ["Al", 0.0418, 0.4021, 0.8449], ["O", 0.1439, 0.0208, 0.2431], ["O", 0.0214, 0.0307, 0.5213], ["O", 0.0741, 0.5406, 0.6572], ["O", 0.4469, 0.2629, 0.371], ["Al", 0.9945, 0.5973, 0.316], ["O", 0.9229, 0.0696, 0.6172], ["O", 0.1674, 0.1492, 0.7898], ["Al", 0.6331, 0.2975, 0.4827], ["Al", 0.3022, 0.9856, 0.8355], ["O", 0.7207, 0.4152, 0.6479], ["Zn", 0.8066, 0.9781, 0.3003], ["Al", 0.8247, 0.2565, 0.542], ["O", 0.1136, 0.055, 0.3462], ["O", 0.9695, 0.5735, 0.4721], ["Zn", 0.233, 0.3198, 0.5751], ["O", 0.2863, 0.207, 0.5398], ["Al", 0.3336, 0.4397, 0.6821], ["O", 0.3766, 0.5511, 0.3024], ["O", 0.6241, 0.1647, 0.3286], ["O", 0.9253, 0.6652, 0.572], ["O", 0.6462, 0.5961, 0.3685], ["Zn", 0.7622, 0.0678, 0.4529], ["Al", 0.7963, 0.7175, 0.7688], ["O", 0.1686, 0.6838, 0.5561], ["O", 0.922, 0.8904, 0.7558], ["O", 0.1718, 0.036, 0.697], ["O", 0.9937, 0.2914, 0.7888], ["Al", 0.5659, 0.4349, 0.3964], ["O", 0.2123, 0.2806, 0.6472], ["Zn", 0.4336, 0.6363, 0.577], ["O", 0.4254, 0.8189, 0.3305], ["Al", 0.3393, 0.2624, 0.4743], ["Al", 0.0721, 0.1934, 0.4834], ["Al", 0.8803, 0.4968, 0.4177], ["O", 0.1687, 0.8081, 0.6563], ["O", 0.3446, 0.8009, 0.2429], ["Al", 0.4583, 0.11, 0.3568], ["Al", 0.6504, 0.8572, 0.8229], ["Al", 0.3327, 0.844, 0.5622], ["O", 0.2378, 0.4888, 0.5809], ["O", 0.2767, 0.3708, 0.743], ["O", 0.4556, 0.4602, 0.82], ["O", 0.467, 0.12, 0.2234], ["O", 0.6618, 0.3654, 0.5449], ["Al", 0.2682, 0.808, 0.3021], ["Al", 0.6119, 0.5628, 0.8561], ["O", 0.7019, 0.1521, 0.588], ["O", 0.0982, 0.9688, 0.6101], ["O", 0.8475, 0.7102, 0.6604], ["Al", 0.3212, 0.1164, 0.2557], ["Al", 0.0637, 0.6874, 0.7923], ["O", 0.919, 0.2844, 0.8866], ["O", 0.1575, 0.8831, 0.5046], ["Al", 0.8207, 0.7261, 0.3663], ["O", 0.409, 0.845, 0.7023], ["O", 0.4306, 0.8886, 0.5067], ["Al", 0.2688, 0.5501, 0.3498], ["Al", 0.8837, 0.0325, 0.5536], ["O", 0.4683, 0.656, 0.5048], ["O", 0.5083, 0.6208, 0.8914], ["Zn", 0.7724, 0.1087, 0.6469], ["Al", 0.0388, 0.0167, 0.4066], ["Al", 0.0024, 0.7779, 0.6279], ["Zn", 0.5415, 0.18, 0.7912], ["O", 0.8787, 0.4356, 0.2902], ["Al", 0.3711, 0.4443, 0.2519], ["O", 0.2175, 0.4861, 0.8512], ["O", 0.7094, 0.4848, 0.8636], ["Al", 0.1696, 0.0187, 0.5457], ["O", 0.4415, 0.1646, 0.6519], ["O", 0.7134, 0.7299, 0.8244], ["Al", 0.805, 0.2839, 0.3251], ["Al", 0.1047, 0.9877, 0.7586], ["O", 0.3442, 0.0114, 0.3057], ["O", 0.8846, 0.1719, 0.3256], ["O", 0.182, 0.1335, 0.4448], ["Al", 0.2302, 0.6903, 0.6863], ["O", 0.9787, 0.1143, 0.7123], ["Zn", 0.499, 0.7387, 0.2695], ["O", 0.9075, 0.6184, 0.3689], ["Al", 0.3856, 0.8165, 0.7668], ["O", 0.8704, 0.8423, 0.3103], ["O", 0.9032, 0.3607, 0.387], ["Al", 0.5094, 0.7948, 0.6605], ["O", 0.7459, 0.0035, 0.7799], ["O", 0.8753, 0.612, 0.775], ["O", 0.5877, 0.7071, 0.6235], ["O", 0.5013, 0.2972, 0.7452], ["O", 0.1972, 0.688, 0.7553], ["O", 0.2214, 0.3669, 0.483], ["O", 0.7264, 0.9442, 0.5205], ["O", 0.5106, 0.4684, 0.6704], ["Zn", 0.3468, 0.9828, 0.4683], ["O", 0.4024, 0.9691, 0.4018], ["O", 0.9593, 0.1389, 0.4259], ["Zn", 0.8858, 0.4107, 0.6772], ["O", 0.6009, 0.892, 0.4307], ["O", 0.3499, 0.6357, 0.4097], ["O", 0.9974, 0.5363, 0.8326], ["Al", 0.4481, 0.8319, 0.3946], ["O", 0.4515, 0.4311, 0.4451], ["Zn", 0.5452, 0.0244, 0.2666], ["Al", 0.0441, 0.6999, 0.517], ["Al", 0.6662, 0.6482, 0.6659], ["Al", 0.5457, 0.3283, 0.681], ["H", 0.5198, 0.183, 0.1965], ["H", 0.5773, 0.6056, 0.1972], ["H", 0.301, 0.7873, 0.2105], ["H", 0.1531, 0.3035, 0.2145], ["H", 0.5513, 0.7144, 0.9065], ["H", 0.7147, 0.0012, 0.8961], ["H", 0.9053, 0.3139, 0.9189], ["H", 0.3153, 0.8848, 0.913]]}, "definitions": "The barrier for holes is the channel's valence edge less the insulator's, and that for electrons is the insulator's conduction edge less the channel's. By our own rule, the glass's valence edge passes over one filled level for every 20 anions, which in oxides usually puts it 0.2 to 0.7 eV under the highest, and with nitrogen can put it further. Its conduction edge passes over up to as many empty levels that are spread over fewer than ten atoms.", "run_times": ["r²SCAN and HSE06 on the channel in our DFT code, 2 runs (3 to 12 atoms): 22 to 28 s each on 16 vCPUs (AMD EPYC, Intel Xeon).", "melt, quench and vibrations of the glass with PET-MAD, 6 runs (132 atoms): 2,350 to 3,470 s each on 4 vCPUs (AMD EPYC).", "r²SCAN relaxation of the glass in our DFT code, 6 runs (132 atoms): 108 to 522 s each on 16 vCPUs (AMD EPYC, Intel Xeon).", "levels of the glass in our DFT code, once with HSE06 and twice with dielectric-dependent PBE0, 6 runs (132 atoms): 245 to 534 s each on 16 vCPUs (AMD EPYC, Intel Xeon).", "melt and quench of the film with PET-MAD, 16 runs (156 atoms): 2,107 to 2,993 s each on 4 vCPUs (AMD EPYC).", "relaxation of the sheet on the film with PET-MAD and D3, 16 runs (192 atoms): 374 to 849 s each on 4 vCPUs (AMD EPYC).", "r²SCAN+rVV10 relaxation of the stack in our DFT code, 16 runs (192 atoms): 47 to 209 s each on 16 vCPUs (AMD EPYC, Intel Xeon)."]}